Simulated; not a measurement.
{"formula": "Ba4Mg6F19", "space_group": "I23", "property": "plasma frequency and Fermi velocity", "method": {"name": "r²SCAN", "program": "The DFT code and BoltzTraP2 26.3.1", "known_error": "In our tests on 28 metals, its plasma frequencies missed the measured ones by 13% in the median and were mostly too high, most of all in the magnets Fe and FeSn, at 1.7 and 2.6 times the measured."}, "notes": ["BoltzTraP2 interpolated the bands from 35 irreducible k-points. The sums over the Fermi surface are at 300 K, without spin–orbit coupling. The plasma frequency is Drude's, unscreened. All electrons are taken to have one mean free path λ, which isn't calculated. Correlations that make electrons heavier are left out."], "caution": "The crystal's structure or ground state is in some doubt; see the notes after the results.", "structure": {"cell": {"a": 9.458}, "sites": [["Ba", "8c", 0.1666, 0.1666, 0.1666], ["Mg", "12e", 0.1577, 0.5, 0], ["F", "2a", 0, 0, 0], ["F", "12d", 0.3575, 0, 0], ["F", "24f", 0.0255, 0.2922, 0.6578]], "relaxed_in": "r²SCAN", "starting_structure": "a calculated one from the Alexandria database"}, "values": {"plasma_frequency_eV": 1.56, "rms_fermi_velocity_1e5_m_per_s": 3.53, "resistivity_times_mean_free_path_1e-16_ohm_m2": 72.6}, "ground_state": {"method": "r²SCAN", "program": "dft", "energy_above_hull_meV_per_atom": 56, "magnetic_order": "none"}, "notes_on_the_results": {"notes": ["On their own k-mesh, these sums have 0.11 states per eV and atom at the Fermi level.", "The remaining notes are on the crystal's structure and ground state.", "The ground state's Fermi level lies about 0.8 eV above a gap of about 7.6 eV, with 1 electron between them for every 29 atoms.", "In our runs, under 1% of the halogen-rich crystals that began from a measured structure were metals without moments. So the real crystal may distort, split its valences or take moments, and have a gap, though HSE06 seldom opened one in such a metal's own structure."]}, "run_times": {"this_property": ["r²SCAN single point with band energies, 3 runs (29 atoms, 5×5×5 k-mesh): from 16 s (bands at 18 k-points) to 76 s (bands at 320 k-points) on 16 vCPUs (AMD EPYC), summing to 1.8 min.", "BoltzTraP2, band interpolation and Boltzmann transport, 2 runs (29 atoms, 4 bands): 2 s (18 irreducible k-points) and 2 s (35 irreducible k-points) on 4 vCPUs (AMD EPYC).", "Together these used 30 vCPU-minutes."]}}